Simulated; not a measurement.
{"formula": "Sr2BiScO6", "space_group": "Fm-3m", "property": "lattice thermal conductivity", "of": {"temperature_K": 300}, "method": {"name": "harmonic phonons by finite displacements in r²SCAN", "program": "Our DFT code for the forces and phonopy 4.13 for the interpolation, with our own scripts for the force constants and sums", "known_error": "In our tests of r²SCAN, 11 of 136 crystals with a measured structure had an imaginary mode, and in 7 crystals whose lowest mode was at 20i to 73i cm⁻¹, VASP's lay within 9 cm⁻¹ of it."}, "notes": ["The vibrations are calculated without spin–orbit coupling, which can shift them with such heavy atoms.", "The remaining notes are on the crystal's structure and ground state.", "The gap in r²SCAN is typically 20 to 30% too narrow, by our tests."], "caution": "Some of these results are doubtful; see the notes after them.", "values": {"conductivity_W_per_m_K": null}, "structure": {"cell": {"a": 8.243}, "sites": [["Sr", "8c", 0.25, 0.25, 0.25], ["Bi", "4a", 0, 0, 0], ["Sc", "4b", 0.5, 0.5, 0.5], ["O", "24e", 0.2502, 0, 0]], "relaxed_in": "r²SCAN", "starting_structure": "a calculated one from the Open Quantum Materials Database"}, "ground_state": {"method": "r²SCAN", "program": "our DFT code", "energy_above_hull_meV_per_atom": 47, "magnetic_order": "none"}, "notes_on_the_results": {"notes": ["No conductivity was calculated, since the Boltzmann equation needs every phonon to be real.", "There are imaginary modes at 6 of the 6 wavevectors that were calculated. The lowest calculated mode is 173i cm⁻¹ at Γ. It has 100% of its kinetic energy on O. O moves furthest. So the crystal would distort at 0 K, unless zero-point motion prevents it. Heat can make such a structure stable, which harmonic phonons can't show.", "The remaining notes are on the crystal's structure and ground state.", "The crystal lies 47 meV per atom above another structure of this formula, one from Alexandria in space group P2_1/c."]}, "run_times": {"this_property": ["Our DFT code, r²SCAN single point, 5 runs (10 atoms, 128 k-points): 8 to 26 s each on 4 vCPUs (Intel Xeon), summing to 1.8 min.", "Our DFT code, r²SCAN single point, 20 runs: from 8 s (20 atoms, 64 k-points) to 57 s (40 atoms, 32 k-points) on 16 vCPUs, summing to 7.8 min.", "Our DFT code, r²SCAN DFPT permittivity and Born charges with their ground state (10 atoms, 5×5×5 k-mesh, further k-points of its own for the field's response): 17 s on 4 vCPUs (Intel Xeon).", "phonopy, phonon spectrum and thermal properties from given force constants (10 atoms): 2 s on 4 vCPUs (Intel Xeon).", "phonopy, phonon density of states from given force constants (10 atoms): 2 s on 4 vCPUs (Intel Xeon).", "Together these used 2.2 vCPU-hours."]}}